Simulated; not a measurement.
{"formula": "TlNpSe2Cl", "space_group": "P2_1/m", "property": "electric field gradients and quadrupole couplings", "method": {"name": "r²SCAN+rVV10", "program": "dft", "known_error": "In our tests on 74 crystals, none a known magnet or with a U, 83 quadrupole couplings lay typically 10% from the measured ones, but small ones can be far off, and in four salts with nearly degenerate d orbitals Fe's Mössbauer splittings were mostly 1.6 to 3 times too large."}, "notes": ["The gradients are for atoms at rest. Vzz is the tensor's principal value of largest size. A coupling is the size of eQVzz/h, for the isotope's tabulated quadrupole moment Q (Stone, IAEA, INDC(NDS)-0833, 2021). A site's number counts its element's sites in the structure's order.", "Spin–orbit coupling is left out, which can move the gradients at and beside Tl and Np. In our tests it moved some heavy elements' by next to nothing, and Bi's in Bi₂Se₃ by over half.", "We haven't compared a gradient at Tl with measurement, so the known error doesn't cover it.", "The gradients are those of the magnetic state, whose order, uneven filling of the orbitals or slight distortion can give a site a gradient or an asymmetry that the structure's symmetry forbids. Where it makes a site's atoms differ, the largest is given. An NQR line leaves out the hyperfine field of that order, which would split it.", "The remaining notes are on the crystal's structure and ground state.", "A partly filled 5f shell has several states in r²SCAN, and a calculation can end in one that is up to 0.1 eV per atom above the lowest, with another gap and another ranking of the magnetic orders.", "The ground state's moments on neptunium are the spins alone, without the orbital moments that spin–orbit coupling brings. The real moments on neptunium, and their order, may be quite different, or they may vanish.", "r²SCAN puts the filled 5f levels of neptunium too high and the empty ones too low, so the real gap may be much wider than r²SCAN's.", "With spin–orbit coupling a gap in r²SCAN+rVV10 is usually too narrow, so it needn't be nearer the real one than the gap without.", "r²SCAN+rVV10 can choose the wrong magnetic order, or give one to a crystal that really has none."], "caution": "Some of these results are doubtful; see the notes after them.", "structure": {"cell": {"a": 8.747, "b": 4.145, "c": 8.922, "beta": 105.93}, "sites": [["Tl", "2e", 0.1884, 0.25, 0.2531], ["Np", "2e", 0.685, 0.25, 0.164], ["Se", "2e", 0.1165, 0.25, 0.8756], ["Se", "2e", 0.5402, 0.25, 0.8312], ["Cl", "2e", 0.7968, 0.25, 0.4625]], "relaxed_in": "r²SCAN+rVV10", "starting_structure": "a calculated one from the Alexandria database"}, "values": {"sites": {"Tl": {"Vzz_1e21_V_per_m2": -3.8, "asymmetry": 0.33}, "Np": {"Vzz_1e21_V_per_m2": null}, "Se1": {"Vzz_1e21_V_per_m2": -1.3, "asymmetry": 0.91}, "Se2": {"Vzz_1e21_V_per_m2": -2.51, "asymmetry": 0.93}, "Cl": {"Vzz_1e21_V_per_m2": 4.37, "asymmetry": 0.25, "Vzz_axis": "towards a neighbouring Np", "isotope": "35Cl", "quadrupole_coupling_size_MHz": 8.64, "highest_NQR_line_MHz": 4.36}}}, "ground_state": {"method": "r²SCAN+rVV10", "program": "dft", "energy_above_hull_meV_per_atom": 64, "magnetic_order": "antiferromagnetic"}, "notes_on_the_results": {"notes": ["In 10²¹ V/m², Vzz comes out as +12.3 (asymmetry 0.04) at Np. That isn't given as a value, since the f shell may be partly filled, and this calculation can't be relied on for which of its orbitals are filled.", "By Löwdin's projections, Cl's p orbital along the axis of Vzz holds 1.69 electrons, and the two across it 1.82 each on average. These counts move charge from anions to cations, so they compare only between sites with like neighbours, and to about 0.03 electron. In our tests an imbalance of under 0.2 electron followed the gradient poorly.", "Where the asymmetry is near 1, Vzz's sign and axis say little.", "The remaining notes are on the crystal's structure and ground state.", "The crystal's relaxation moved far from the starting structure.", "The ground state's band edges weren't searched for again with spin–orbit coupling, so its gap with that may be too wide."]}, "run_times": {"this_property": ["r²SCAN+rVV10 single point with electric field gradients (20 atoms, 72 k-points, spin-polarised): 8.3 min on 16 vCPUs (AMD EPYC).", "r²SCAN+rVV10 single point (20 atoms, 72 k-points, spin-polarised): 16 min on 16 vCPUs (Intel Xeon).", "Together these used 6.4 vCPU-hours."]}}